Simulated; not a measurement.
{"material": "amorphous SiO₂/largely crystalline HfO₂ with an oxide layer of 50% Dy and 50% Ga", "family": "dipole layers between amorphous silica and largely crystalline hafnia", "design": {"dopant": "Ga", "codopant": "Dy", "share": 50}, "added_cations_1e14_per_cm2": {"Dy": 3.63, "Ga": 3.63}, "method": "Learned potentials made this structure. NEP89 quenched the two films, and PET-MAD relaxed them, and then, with every mass set to 25 u, melted the middle of the stack at 5000 K, held it at 3200 K for 4.5 ps, cooled it to 1400 K in 9 ps and then to 100 K, and relaxed it. r²SCAN in our DFT code at 500 eV (PAW, Γ point, dipole correction) then relaxed it for up to 12 steps, towards 0.12 eV/Å. Atoms tagged 0 stayed where the potentials put them, and those tagged 2 moved as one body. The undoped stacks' and crystalline oxides' values were calculated beforehand in our DFT code, with the same PAW files. A threshold shift is the vacuum step of a blank, which is the same stack with a layer of HfO₂, less this stack's. The learned potential is poor for open 4f shells, so it melted Y in place of Dy, and only the DFT relaxation tells the two apart. There Dy is trivalent, with its 4f electrons held in the core, so their levels are left out of the gap.", "check_against_measurements": "This method missed its check: for six elements, differences between mean shifts were 0.32 V off, where 0.25 was allowed and predicting no change gives 0.44. That supports a large change's direction, and not its size. The other quantities are unchecked. Measured with Dy alone, in other stacks: about −0.25 V from a 1 nm cap, of which an unknown share reached the interface (Van Elshocht et al., Journal of Vacuum Science and Technology B 27, 209, 2009). No measured shift was compared for Ga.", "limits": "There is no silicon channel, gate metal or fixed charge, and the layer was put at the interface by hand. The potentials have no explicit long-range electrostatics. PET-MAD's energies favour large dipoles more than r²SCAN's do, so it probably exaggerates differences between layers. The slab's free faces can set its gap. The melt's height is fixed by an assumed volume for each oxide, which the added thickness mostly repeats.", "note": "This is one small glass. Its step scatters from glass to glass by 0.6 to 1.2 V, depending on the layer, so only the mean of many is a prediction. A state's shares are as our DFT code divides it among the atoms, and another division would give other shares.", "caution": "Some of these results are doubtful; see the notes after them.", "zero_of_the_shifts": "The blank only adds HfO₂ to HfO₂, which should shift nothing, yet its vacuum step lies 0.26 ± 0.05 V from that of the stack with no layer, for an unknown cause. So the zero of these shifts is unsure by about that much, and those from the blank were mostly more negative than the measured ones. This layer's mean shift is negative from the blank and positive from the stack with no layer, so the calculation doesn't show which way it moves a threshold.", "threshold_shift_of_all_cells_V": {"mean": -0.204, "standard_error": 0.069, "cells": 127, "mean_from_the_stack_with_no_layer": 0.061}, "r2SCAN": {"vacuum_step_hafnia_less_silica_eV": -2.058, "slab_gap_eV": 3.96, "highest_filled_state_shares": {"O": 0.94, "Si": 0.01, "Hf": 0.0, "Dy": 0.0, "Ga": 0.05}, "lowest_empty_state_shares": {"O": 0.39, "Si": 0.0, "Hf": 0.61, "Dy": 0.0, "Ga": 0.0}, "threshold_shift_V": 0.707, "largest_force_left_eV_per_angstrom": 0.067, "dopants": {"Dy": {"effective_coordination_number": 5.34, "oxygen_bond_angstrom": 2.277, "share_of_its_oxygens_on_Si": 0.55, "share_of_its_oxygens_on_Hf": 0.64}, "Ga": {"effective_coordination_number": 3.82, "oxygen_bond_angstrom": 1.846, "share_of_its_oxygens_on_Si": 0.64, "share_of_its_oxygens_on_Hf": 0.29}}, "Si_O_Si_bridges": 39, "oxygens_on_one_Si": 18, "O_O_bonds": 0}, "structure_from_the_learned_potentials": {"cell_angstrom": [10.5, 10.5, 29.0], "elements": "O O O O Si O O Si O Si O Si O O O O O Si Si O O Si Si Si O Si O O O Si O O O Si Si O O O Si O Si O O Si O Si O O Si O O O O O Si O O O O O O Si O Si Si O O O Si O O Si O O Hf O O O O O Hf O Hf Hf O O O Hf Hf O Hf Hf O O Hf Hf O O O O O O O O O Hf O O Hf Hf O O O O O O O Hf O O O Hf Hf Hf O Hf Hf O O O Hf O O O Hf O O O Hf O Hf O Hf O O Dy Dy O Ga O O O O Dy Ga O O O Ga Ga Dy O O O", "tags": "11101010110011101010101001111111010100000111000000000001100111001111000111221212221211212222211111112212122121221211212111211122221221122111212211111111111111111111", "positions_angstrom": [[3.074, 5.603, 11.931], [5.708, 9.872, 14.538], [9.995, 2.114, 12.212], [5.884, 2.443, 5.605], [9.816, 1.304, 10.78], [0.564, 1.267, 5.52], [4.808, 0.981, 12.56], [8.22, 1.629, 8.405], [8.736, 6.007, 9.502], [3.186, 5.969, 10.361], [4.979, 0.571, 7.371], [3.121, 4.092, 7.788], [5.006, 7.355, 13.844], [0.335, 8.873, 9.808], [1.11, 8.623, 14.218], [8.508, 2.124, 5.366], [8.118, 8.414, 9.784], [9.2, 8.319, 5.983], [1.64, 8.228, 9.109], [8.0, 7.351, 5.376], [5.648, 0.736, 10.008], [5.835, 0.018, 8.624], [5.466, 8.251, 15.107], [1.862, 1.843, 8.883], [3.276, 1.653, 5.736], [4.373, 8.045, 9.039], [8.56, 1.951, 9.962], [3.293, 4.828, 9.228], [9.518, 7.42, 11.666], [10.25, 9.175, 15.011], [9.721, 4.729, 11.536], [1.837, 6.798, 9.874], [7.012, 6.582, 7.654], [8.766, 6.002, 11.125], [3.934, 6.487, 6.275], [3.071, 8.985, 9.344], [9.583, 1.3, 7.602], [5.411, 6.386, 5.581], [4.66, 1.943, 6.555], [0.157, 7.94, 5.333], [6.974, 6.236, 6.052], [9.354, 10.284, 11.266], [3.05, 1.925, 9.936], [9.362, 3.572, 12.617], [1.915, 0.639, 7.791], [9.534, 1.0, 5.999], [1.792, 3.168, 7.92], [2.84, 7.321, 5.416], [8.152, 7.243, 8.614], [7.395, 0.229, 8.217], [2.162, 9.77, 5.53], [4.149, 7.168, 7.717], [7.429, 4.682, 5.734], [3.195, 5.057, 6.5], [1.643, 8.293, 5.913], [4.14, 3.666, 15.841], [4.488, 6.97, 10.243], [9.048, 9.944, 5.731], [7.467, 2.858, 7.647], [7.361, 5.761, 11.847], [5.3, 3.532, 11.035], [4.759, 0.733, 14.119], [4.41, 3.12, 7.644], [1.981, 0.748, 6.145], [5.614, 3.583, 15.144], [0.586, 1.494, 9.86], [5.67, 8.92, 8.768], [7.024, 3.911, 15.889], [7.337, 3.072, 6.039], [9.196, 7.953, 7.585], [1.437, 8.235, 7.51], [9.462, 8.766, 10.646], [5.792, 1.942, 14.736], [0.415, 8.736, 20.041], [2.157, 0.552, 23.239], [0.404, 6.951, 23.663], [2.313, 3.252, 18.03], [2.16, 9.799, 21.655], [0.194, 0.584, 18.844], [5.658, 9.806, 21.651], [9.156, 0.554, 23.237], [5.657, 7.279, 21.852], [9.19, 9.878, 19.552], [5.657, 0.556, 23.235], [8.727, 6.162, 18.257], [1.939, 8.332, 17.878], [5.657, 2.029, 21.845], [9.369, 3.604, 15.91], [7.408, 8.393, 22.135], [7.408, 4.511, 23.608], [5.656, 5.806, 23.24], [0.408, 3.139, 22.137], [3.908, 4.51, 23.611], [0.447, 3.472, 20.062], [7.282, 7.621, 17.88], [2.264, 4.332, 16.251], [4.174, 8.125, 16.154], [5.851, 6.202, 18.293], [0.301, 5.379, 16.284], [9.026, 9.735, 14.179], [0.407, 4.509, 23.608], [9.158, 7.274, 21.842], [3.859, 0.58, 19.838], [7.41, 6.953, 23.662], [5.565, 8.698, 18.199], [7.408, 3.143, 22.134], [2.157, 7.272, 21.849], [7.423, 8.608, 19.943], [3.906, 8.391, 22.139], [9.339, 4.572, 19.507], [7.407, 9.761, 23.61], [0.406, 9.758, 23.605], [7.414, 3.773, 19.904], [2.157, 2.022, 21.847], [0.731, 2.72, 16.087], [7.602, 0.658, 19.35], [3.905, 6.952, 23.667], [5.509, 4.674, 19.568], [9.158, 2.025, 21.847], [9.158, 3.409, 17.882], [3.874, 3.329, 20.055], [2.165, 4.659, 19.515], [3.906, 3.142, 22.137], [3.96, 7.304, 18.273], [9.145, 8.661, 17.946], [2.1, 9.81, 19.439], [2.156, 5.802, 23.24], [5.656, 4.557, 21.653], [3.906, 1.702, 23.663], [3.908, 9.76, 23.612], [3.902, 1.967, 18.403], [7.406, 1.703, 23.66], [9.154, 9.802, 21.652], [5.492, 0.842, 17.848], [5.763, 10.133, 19.51], [9.158, 4.551, 21.651], [0.407, 1.7, 23.666], [3.819, 5.89, 19.799], [0.054, 7.121, 17.701], [3.68, 8.54, 19.904], [9.157, 5.805, 23.234], [2.692, 5.755, 17.571], [0.408, 8.388, 22.134], [2.159, 4.551, 21.656], [3.383, 0.672, 14.878], [7.219, 2.242, 17.789], [7.783, 0.908, 13.945], [7.81, 3.114, 12.883], [4.007, 5.87, 13.49], [5.385, 4.518, 13.774], [6.8, 7.842, 15.943], [2.493, 5.591, 14.589], [8.569, 1.789, 15.728], [2.524, 9.522, 15.843], [4.59, 1.879, 10.898], [5.414, 3.361, 18.121], [2.486, 0.534, 17.64], [0.382, 10.254, 16.066], [0.754, 1.232, 17.198], [6.422, 4.225, 12.167], [0.518, 6.386, 14.189], [9.972, 7.694, 15.725], [0.533, 5.886, 19.252], [9.918, 4.261, 13.993]]}, "structure_after_r2SCAN": {"cell_angstrom": [10.5, 10.5, 29.0], "elements": "O O O O Si O O Si O Si O Si O O O O O Si Si O O Si Si Si O Si O O O Si O O O Si Si O O O Si O Si O O Si O Si O O Si O O O O O Si O O O O O O Si O Si Si O O O Si O O Si O O Hf O O O O O Hf O Hf Hf O O O Hf Hf O Hf Hf O O Hf Hf O O O O O O O O O Hf O O Hf Hf O O O O O O O Hf O O O Hf Hf Hf O Hf Hf O O O Hf O O O Hf O O O Hf O Hf O Hf O O Dy Dy O Ga O O O O Dy Ga O O O Ga Ga Dy O O O", "tags": "11101010110011101010101001111111010100000111000000000001100111001111000111221212221211212222211111112212122121221211212111211122221221122111212211111111111111111111", "positions_angstrom": [[2.9, 5.501, 11.816], [5.131, 10.091, 14.498], [9.859, 2.173, 12.212], [5.884, 2.443, 5.605], [9.798, 1.33, 10.787], [0.564, 1.267, 5.52], [4.93, 1.309, 12.567], [8.22, 1.629, 8.405], [8.749, 6.004, 9.457], [3.115, 5.956, 10.304], [4.979, 0.571, 7.371], [3.121, 4.092, 7.788], [4.507, 7.553, 13.672], [0.33, 8.868, 9.806], [0.554, 8.934, 13.964], [8.508, 2.124, 5.366], [8.113, 8.394, 9.808], [9.2, 8.319, 5.983], [1.628, 8.235, 9.094], [8.0, 7.351, 5.376], [5.643, 0.746, 10.013], [5.835, 0.018, 8.624], [4.894, 8.463, 14.947], [1.862, 1.843, 8.883], [3.276, 1.653, 5.736], [4.356, 8.039, 9.048], [8.538, 1.954, 9.959], [3.288, 4.82, 9.201], [9.52, 7.407, 11.672], [9.682, 9.463, 14.749], [9.61, 4.696, 11.397], [1.787, 6.779, 9.79], [7.012, 6.582, 7.654], [8.719, 6.017, 11.064], [3.934, 6.487, 6.275], [3.055, 8.981, 9.359], [9.583, 1.3, 7.602], [5.411, 6.386, 5.581], [4.66, 1.943, 6.555], [0.157, 7.94, 5.333], [6.974, 6.236, 6.052], [9.378, 10.297, 11.238], [3.045, 1.914, 9.937], [9.172, 3.618, 12.52], [1.915, 0.639, 7.791], [9.534, 1.0, 5.999], [1.792, 3.168, 7.92], [2.84, 7.321, 5.416], [8.152, 7.243, 8.614], [7.395, 0.229, 8.217], [2.162, 9.77, 5.53], [4.149, 7.168, 7.717], [7.429, 4.682, 5.734], [3.195, 5.057, 6.5], [1.643, 8.293, 5.913], [3.584, 4.119, 15.563], [4.424, 6.958, 10.255], [9.048, 9.944, 5.731], [7.467, 2.858, 7.647], [7.315, 5.893, 11.818], [5.318, 3.673, 10.814], [4.337, 1.0, 14.029], [4.41, 3.12, 7.644], [1.981, 0.748, 6.145], [5.096, 3.879, 15.013], [0.584, 1.536, 9.885], [5.653, 8.924, 8.804], [6.524, 4.237, 15.722], [7.337, 3.072, 6.039], [9.196, 7.953, 7.585], [1.437, 8.235, 7.51], [9.464, 8.787, 10.639], [5.233, 2.196, 14.867], [-0.209, 9.039, 19.787], [1.519, 0.878, 22.974], [-0.233, 7.276, 23.398], [1.725, 3.558, 17.754], [1.523, 10.124, 21.39], [-0.405, 0.841, 18.572], [5.02, 10.132, 21.386], [8.518, 0.879, 22.972], [5.02, 7.604, 21.587], [8.565, 10.155, 19.281], [5.019, 0.881, 22.97], [8.126, 6.404, 17.977], [1.336, 8.638, 17.621], [5.019, 2.354, 21.58], [8.742, 3.895, 15.707], [6.77, 8.718, 21.87], [6.77, 4.836, 23.343], [5.019, 6.131, 22.975], [-0.229, 3.464, 21.872], [3.271, 4.835, 23.346], [-0.166, 3.761, 19.801], [6.687, 7.866, 17.676], [1.63, 4.646, 15.985], [3.555, 8.353, 15.924], [5.238, 6.463, 18.059], [-0.3, 5.674, 16.069], [8.437, 9.988, 13.93], [-0.23, 4.834, 23.343], [8.52, 7.6, 21.577], [3.196, 0.879, 19.593], [6.773, 7.278, 23.397], [4.957, 8.955, 17.936], [6.77, 3.468, 21.869], [1.52, 7.597, 21.584], [6.804, 8.88, 19.693], [3.268, 8.716, 21.874], [8.714, 4.841, 19.241], [6.77, 10.086, 23.345], [-0.232, 10.083, 23.34], [6.781, 4.059, 19.664], [1.52, 2.347, 21.582], [0.136, 3.008, 15.857], [6.963, 0.903, 19.051], [3.267, 7.277, 23.402], [4.894, 4.923, 19.289], [8.521, 2.35, 21.582], [8.558, 3.628, 17.67], [3.253, 3.621, 19.79], [1.538, 4.957, 19.247], [3.269, 3.467, 21.872], [3.341, 7.58, 18.033], [8.534, 8.922, 17.694], [1.462, 10.104, 19.156], [1.519, 6.127, 22.975], [5.019, 4.882, 21.388], [3.269, 2.027, 23.398], [3.271, 10.085, 23.347], [3.274, 2.249, 18.158], [6.768, 2.028, 23.395], [8.517, 10.127, 21.387], [4.829, 1.078, 17.601], [5.099, 10.39, 19.242], [8.52, 4.877, 21.386], [-0.231, 2.025, 23.401], [3.199, 6.173, 19.539], [-0.533, 7.387, 17.436], [3.085, 8.857, 19.642], [8.519, 6.13, 22.969], [2.037, 6.06, 17.325], [-0.23, 8.713, 21.869], [1.522, 4.876, 21.391], [2.816, 0.94, 14.412], [6.603, 2.432, 17.462], [7.193, 1.161, 13.719], [7.587, 3.213, 12.734], [3.567, 6.02, 13.402], [5.046, 4.708, 13.576], [6.232, 8.032, 15.749], [1.924, 5.921, 14.343], [7.992, 2.046, 15.54], [1.964, 9.839, 15.535], [4.631, 2.018, 10.769], [4.81, 3.606, 17.833], [1.887, 0.833, 17.33], [-0.185, 10.542, 15.797], [0.128, 1.518, 16.926], [6.228, 4.446, 12.076], [-0.044, 6.706, 13.927], [9.422, 7.986, 15.47], [-0.094, 6.17, 19.011], [9.557, 4.457, 13.861]]}, "notes_on_the_results": {"known_limit": "Where our DFT code holds a lanthanide's 4f shell in the core, it uses pslibrary's PAW files with an added f projector. That projector was set by agreement with VASP, so a repeat in VASP isn't wholly independent. "}, "run_times": ["melt and quench of 2 cells with the learned potential PET-MAD, 64 runs (164 atoms): 2,379 to 7,115 s each on 4 vCPUs (AMD EPYC, Intel Xeon).", "r²SCAN relaxation in our DFT code, 128 runs (164 atoms): 133 to 1,207 s each on 16 vCPUs (AMD EPYC, Intel Xeon).", "HSE06 single point in our DFT code, 4 runs (164 atoms): 446 to 975 s each on 16 vCPUs (AMD EPYC, Intel Xeon)."]}